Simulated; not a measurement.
{"formula": "C14H16N2S2", "space_group": "P2_1/c", "property": "orbital make-up of the electronic states", "method": {"name": "r²SCAN+rVV10, with Löwdin's projections of the states", "program": "our DFT code", "known_error": "In our tests on 61 crystals, our DFT code and VASP agreed within 0.05 eV on a centre and 1 point on a share nine times in ten, but another choice of orbitals often changes a share by 10 to 60% of itself, and typically moves a centre by 0.1 eV, or by 0.3 for an early metal's d and 0.7 for a metal's p."}, "notes": ["Our DFT code projects the states on free atoms' orbitals, made orthogonal by Löwdin's method, and our own script averages over energy, so counts and shares are approximate.", "A shell's centre is the mean energy of the middle 80% of its filled states, over all its element's atoms, and its marks are the means around their 10% and 90% points. Its count includes its share of the bonds, so a formally empty shell has one too.", "What a shell has below the lowest energy that is counted, as in the 2s bands of N, O and F, is left out, so its count can be short.", "Energies are from the valence-band top, and states are counted down to −12 eV. A shell may have gaps between its marks, so its centre is a mean and needn't be a level. Weight in a distant band can pull a mark far out, and the centre too.", "The shares of the highest filled and the lowest empty state are means over any states that are degenerate with them. Those within 0.3 eV can differ, since a flatter band nearby can outweigh that state.", "The rest of the states lies in shells that aren't named, such as most elements' outer s, or in no orbital, as between the atoms.", "The remaining notes are on the crystal's structure and ground state.", "In a crystal of molecules, the gap in r²SCAN+rVV10 was typically 35 to 45% narrower than by G₀W₀ in our tests."], "values": {"filled_shells": {"C 2p": {"electrons_per_atom": 2.8, "centre_eV": -4.43, "lower_mark_eV": -8.3, "upper_mark_eV": -0.5}, "H 1s": {"electrons_per_atom": 0.7, "centre_eV": -5.26, "lower_mark_eV": -8.8, "upper_mark_eV": -2.3}, "N 2p": {"electrons_per_atom": 3.6, "centre_eV": -2.52, "lower_mark_eV": -7.8, "upper_mark_eV": -0.1}, "S 3p": {"electrons_per_atom": 3.7, "centre_eV": -3.1, "lower_mark_eV": -6.8, "upper_mark_eV": -0.4}}, "shares_within_0.3_eV_of_the_valence_band_top_percent": {"C 2p": 43, "N 2p": 36, "S 3p": 9, "H 1s": 5, "the rest": 7}, "shares_within_0.3_eV_of_the_conduction_band_bottom_percent": {"C 2p": 57, "N 2p": 20, "S 3p": 10, "H 1s": 7, "the rest": 6}, "shares_of_the_highest_filled_state_percent": {"C 2p": 49, "N 2p": 25, "S 3p": 17, "H 1s": 5, "the rest": 3}, "shares_of_the_lowest_empty_state_percent": {"C 2p": 57, "N 2p": 17, "S 3p": 10, "H 1s": 8, "the rest": 8}}, "structure": {"cell": {"a": 7.312, "b": 11.081, "c": 8.462, "beta": 111.55}, "sites": [["C", "4e", 0.0606, 0.0428, 0.0698], ["C", "4e", 0.177, 0.6456, 0.0331], ["C", "4e", 0.202, 0.0422, 0.3709], ["C", "4e", 0.2409, 0.6956, 0.1912], ["C", "4e", 0.2481, 0.5262, 0.0297], ["C", "4e", 0.2692, 0.1711, 0.3851], ["C", "4e", 0.3645, 0.0125, 0.6899], ["H", "4e", 0.025, 0.6252, 0.4372], ["H", "4e", 0.0787, 0.6893, 0.9198], ["H", "4e", 0.1925, 0.0694, 0.0453], ["H", "4e", 0.2042, 0.2202, 0.2662], ["H", "4e", 0.207, 0.7156, 0.7272], ["H", "4e", 0.2331, 0.2186, 0.4829], ["H", "4e", 0.4294, 0.1738, 0.4226], ["H", "4e", 0.441, 0.0973, 0.7275], ["N", "4e", 0.1121, 0.5157, 0.733], ["S", "4e", 0.3875, 0.5964, 0.3393]], "relaxed_in": "r²SCAN+rVV10", "starting_structure": "a measured one from the Crystallography Open Database"}, "ground_state": {"method": "r²SCAN+rVV10", "program": "our DFT code", "energy_above_hull_meV_per_atom": 200, "magnetic_order": "none"}, "run_times": {"this_property": ["Our DFT code, r²SCAN+rVV10 single point with density of states (68 atoms, 48 k-points, 280-point k-mesh for the density of states): 1.9 min on 16 vCPUs (Intel Xeon)."]}}